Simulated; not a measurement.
{"formula": "Y2FeB", "space_group": "R3m", "property": "plasma frequency and Fermi velocity", "method": {"name": "r²SCAN+rVV10", "program": "The DFT code and BoltzTraP2 26.3.1", "known_error": "In our tests on 28 metals, its plasma frequencies missed the measured ones by 13% in the median and were mostly too high, most of all in the magnets Fe and FeSn, at 1.7 and 2.6 times the measured."}, "notes": ["BoltzTraP2 interpolated the bands from 728 irreducible k-points. The sums over the Fermi surface are at 300 K, without spin–orbit coupling. The plasma frequency is Drude's, unscreened. All electrons are taken to have one mean free path λ, which isn't calculated. Correlations that make electrons heavier are left out.", "These are the figures of the magnetic order that is given, and can change much with that order.", "The remaining notes are on the crystal's structure and ground state.", "r²SCAN puts the magnetic metals Cr, Fe and Co too low in energy beside many of their compounds, so one that has been made can seem unstable, most of all where that element is among its competing phases.", "r²SCAN+rVV10 can give a metal moments that are too large, or that the real one lacks, and can choose the wrong order."], "values": {"plasma_frequency_eV": 2.52, "rms_fermi_velocity_1e5_m_per_s": 2.87, "resistivity_times_mean_free_path_1e-16_ohm_m2": 26.7, "lowest_plasma_frequency_eV": 1.63, "highest_plasma_frequency_eV": 2.86, "resistivity_times_mean_free_path_along_best_axis_1e-16_ohm_m2": 22.4, "resistivity_times_mean_free_path_along_worst_axis_1e-16_ohm_m2": 42.8, "spin_polarisation_of_current_percent": 73}, "structure": {"cell": {"a": 3.645, "c": 21.155}, "sites": [["Y", "3a", 0, 0, 0], ["Y", "3a", 0, 0, 0.1751], ["Fe", "3a", 0, 0, 0.4199], ["B", "3a", 0, 0, 0.7554]], "relaxed_in": "r²SCAN+rVV10", "starting_structure": "a calculated one from the Alexandria database"}, "ground_state": {"method": "r²SCAN+rVV10", "program": "dft", "energy_above_hull_meV_per_atom": 126, "magnetic_order": "ferromagnetic"}, "notes_on_the_results": {"notes": ["The plasma frequency is 2.86 eV in the ab plane and 1.63 along c, with a root mean square of 2.52.", "The resistivity times λ is 22.4 × 10⁻¹⁶ Ω m² in the ab plane and 42.8 along c, with a harmonic mean of 26.7.", "The mean plasma frequency is 2.34 eV for the majority spin and 0.93 eV for the minority spin, which add in squares. In these sums the two spins have 0.51 and 0.09 states per eV and atom, with root-mean-square velocities of 2.89 and 2.73 × 10⁵ m/s. With one relaxation time, the current's spin polarisation is 73%, in favour of the majority spin."]}, "run_times": {"this_property": ["r²SCAN+rVV10 single point with band energies, 5 runs (4 atoms, 3,136 k-points, spin-polarised): from 29 s (bands at 290 k-points) to 33 s (bands at 320 k-points) on 16 vCPUs (AMD EPYC), summing to 2.6 min.", "BoltzTraP2, band interpolation and Boltzmann transport, 3 runs (4 atoms): from 6 s (7 bands, 132 irreducible k-points) to 7 s (8 bands, 728 irreducible k-points) on 4 vCPUs (AMD EPYC), summing to 19 s.", "Together these used 42 vCPU-minutes."]}}